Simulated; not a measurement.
{"material": "GaN with Li on 4.17% of the cation sites and Ti on 8.33% of the cation sites, stress-free", "wanted": "its permittivity, stiffness and piezoelectric constants", "series": ["GaN with n Li on cation sites and 2n Ti on cation sites, in a cell of 48 formula units, stress-free: the number n changes", "GaN with 2 Li on cation sites and 4 X on cation sites, in a cell of 48 formula units, stress-free: the element X changes"], "method": "Plane-wave PAW DFT in our DFT code, at 0 K, in a neutral periodic cell of 48 formula units, Ga42Ti4Li2N48, with a smooth cutoff centred at 570 eV (510 in HSE06). Structures were searched with the learned potential PET-MAD, and relaxed on the forces of r²SCAN+rVV10. The cations are in one fixed quasi-random arrangement. The cell's a and c are relaxed, and it keeps its hexagonal shape. Values in r²SCAN, PBEsol, LDA and HSE06 are each relaxed again in that functional, on its own lattice. Gaps are between the last filled and the first empty level on four k-points that include Γ, after a search for lower electronic states. Optical permittivities and Born charges are by perturbation theory, on k-points that our DFT code refines. The ions' harmonic response, the stiffness and the Berry phases are by finite differences on a shifted 2×2×2 k-mesh, and in HSE06 on those four points.", "definitions": "Permittivities are relative and at fixed strain, stiffnesses are at fixed field, and piezoelectric constants are the proper ones. All are those of one domain, with no part from moving walls, hopping defects or a change of phase. Axis 3 is c, from a cation to the anion that it bonds along c, and the tensors are averaged about it. d33f = e33/C33 and e31f = e31 − e33·C13/C33 are a clamped film's, kt² = e33²/(e33² + ε₀·ε33·C33), and the sound speed is the longitudinal one at open circuit. The effective polar frequency is that at which one vibration with all the Born charges' strength would give the ions' part of the permittivity. The shifts are means along axis 3, for a field or a strain along it, and linearity is tested only there. Coordinations are Hoppe's effective ones.", "known_errors": ["Mean errors of r²SCAN+rVV10 against measurements at room temperature, with marks that were set beforehand: undoped wurtzites' stiffness, 5% on 15 values (mark 10%); undoped wurtzites' piezoelectric constants, 17% on 6 values (mark 20%); undoped wurtzites' static permittivity, 8% on 5 values (mark 15%); d33 in wurtzite alloys other than AlScN, 57% on 4 values (mark 30%), which misses; their gain in d33, 37% on 6 changes with doping (mark 50%); wurtzites' optical permittivity, 12% on 11 values (mark 10%) and 37% on 5 changes with doping (mark 50%), which misses.", "For GaN alone, the sizes were off by these amounts: static permittivity +0 to +1% (2 values); stiffness −2 to +5% (5 values); optical permittivity +1% (1 value).", "Most alloys' measured values are films' or resonators', and laboratories differ by up to about half, so that error may not all be the method's. Strained films, GaN's piezoelectric constants and hosts other than AlN, GaN and ZnO weren't checked against measurements.", "Against denser k-meshes, in three alloys, the semilocal permittivities, stiffnesses and e33 moved by 0.2% at most, and the shears' e by under 2%.", "In 8 polar cells VASP, along our DFT code's patterns of shifts, differed on average by 12.6% in the ions' part of ε33, 1.2% in e33 and 0.3% in C33.", "In 12 nitride alloys, the standard deviation between two or three quasi-random arrangements was 0 to 8% in e33, 1 to 12% in d33f and 0 to 5% in ε33."], "phases": {"wurtzite": {"static_permittivity_33": {"r²SCAN+rVV10": 11.59, "r²SCAN": 11.69, "PBEsol": 12.36, "LDA": 11.89, "HSE06": 11.32}, "static_permittivity_11": {"r²SCAN+rVV10": 10.32, "r²SCAN": 10.4, "PBEsol": 10.98, "LDA": 10.6, "HSE06": 10.04}, "optical_permittivity_33": {"r²SCAN+rVV10": 5.84, "r²SCAN": 5.83, "PBEsol": 6.38, "LDA": 6.22, "HSE06": 5.45}, "optical_permittivity_11": {"r²SCAN+rVV10": 5.66, "r²SCAN": 5.65, "PBEsol": 6.16, "LDA": 6.01, "HSE06": 5.29}, "e33_C_per_m2": {"r²SCAN+rVV10": 0.83, "r²SCAN": 0.76, "PBEsol": 0.81, "LDA": 0.87, "HSE06": 0.79}, "e31_C_per_m2": {"r²SCAN+rVV10": -0.4, "r²SCAN": -0.36, "PBEsol": -0.39, "LDA": -0.43, "HSE06": -0.36}, "e15_C_per_m2": {"r²SCAN+rVV10": -0.26, "r²SCAN": -0.23, "PBEsol": -0.25, "LDA": -0.28, "HSE06": -0.24}, "d33_pm_per_V": {"r²SCAN+rVV10": 3.3, "r²SCAN": 3.0, "PBEsol": 3.4, "LDA": 3.5, "HSE06": 3.1}, "d31_pm_per_V": {"r²SCAN+rVV10": -1.6, "r²SCAN": -1.4, "PBEsol": -1.7, "LDA": -1.7, "HSE06": -1.5}, "d15_pm_per_V": {"r²SCAN+rVV10": -3.0, "r²SCAN": -2.7, "PBEsol": -3.1, "LDA": -3.3, "HSE06": -2.6}, "d33f_pm_per_V": {"r²SCAN+rVV10": 2.34, "r²SCAN": 2.17, "PBEsol": 2.41, "LDA": 2.44, "HSE06": 2.24}, "e31f_C_per_m2": {"r²SCAN+rVV10": -0.64, "r²SCAN": -0.57, "PBEsol": -0.63, "LDA": -0.69, "HSE06": -0.59}, "thickness_coupling_kt2_percent": {"r²SCAN+rVV10": 1.9, "r²SCAN": 1.6, "PBEsol": 1.7, "LDA": 2.0, "HSE06": 1.7}, "C33_GPa": {"r²SCAN+rVV10": 355, "r²SCAN": 351, "PBEsol": 334, "LDA": 357, "HSE06": 354}, "C11_GPa": {"r²SCAN+rVV10": 330, "r²SCAN": 327, "PBEsol": 311, "LDA": 330, "HSE06": 333}, "C12_GPa": {"r²SCAN+rVV10": 131, "r²SCAN": 126, "PBEsol": 123, "LDA": 133, "HSE06": 128}, "C13_GPa": {"r²SCAN+rVV10": 103, "r²SCAN": 99, "PBEsol": 98, "LDA": 106, "HSE06": 101}, "C44_GPa": {"r²SCAN+rVV10": 88, "r²SCAN": 88, "PBEsol": 82, "LDA": 86, "HSE06": 91}, "sound_speed_along_c_km_per_s": {"r²SCAN+rVV10": 7.9, "r²SCAN": 7.88, "PBEsol": 7.69, "LDA": 7.84, "HSE06": 7.91}, "gap_eV": {"r²SCAN+rVV10": 2.07, "r²SCAN": 2.06, "PBEsol": 1.62, "LDA": 1.8, "HSE06": 2.95}, "lattice_constants_A": {"r²SCAN+rVV10": [3.189, 5.171], "r²SCAN": [3.196, 5.182], "PBEsol": [3.193, 5.18], "LDA": [3.163, 5.134], "HSE06": [3.196, 5.173]}, "what_explains_them_in_r²SCAN+rVV10": {"c_over_a": 1.622, "mean_u": 0.3775, "least_and_most_buckling_of_a_column_A": [0.59, 0.68], "volume_per_cation_site_A3": 22.76, "density_g_per_cm3": 5.784, "by_element": {"Ga": {"coordination": 4.0, "bond_A": 1.944, "bader_charge_e": 1.66, "born_charge_11_33_e": [2.69, 2.81], "shift_against_N_pm_per_MV_per_cm": 0.26, "shift_against_N_pm_per_percent_of_strain": 0.86}, "Ti": {"coordination": 4.0, "bond_A": 1.923, "bader_charge_e": 2.05, "born_charge_11_33_e": [3.48, 3.87], "shift_against_N_pm_per_MV_per_cm": 0.24, "shift_against_N_pm_per_percent_of_strain": 1.23}, "Li": {"coordination": 3.8, "bond_A": 2.017, "bader_charge_e": 0.87, "born_charge_11_33_e": [0.93, 0.99], "shift_against_N_pm_per_MV_per_cm": 0.17, "shift_against_N_pm_per_percent_of_strain": 1.32}, "N": {"coordination": 4.0, "bond_A": 1.945, "bader_charge_e": -1.66, "born_charge_11_33_e": [-2.68, -2.82]}}, "effective_polar_frequency_11_33_per_cm": [546, 518], "ions'_part_of_the_permittivity_33": {"linear": 5.75, "between fields of ±1 MV/cm": 5.75}, "with_the_ions_clamped": {"e33_C_per_m2": -0.94, "C33_GPa": 436}, "ions'_part_of_e33_C_per_m2": {"linear": 1.77, "between strains of ±0.5%": 1.77}}}}, "changes": {"from": "GaN, stress-free", "the wurtzite phase's static permittivity along c": {"r²SCAN+rVV10": 1.05, "r²SCAN": 1.06, "PBEsol": 1.17, "LDA": 1.19, "HSE06": 1.04, "methods_agree_on_the_sign": "yes"}, "the wurtzite phase's e33, in C/m²": {"r²SCAN+rVV10": 0.04, "r²SCAN": 0.03, "PBEsol": 0.06, "LDA": 0.06, "HSE06": 0.02, "methods_agree_on_the_sign": "yes"}, "the wurtzite phase's d33 with its plane clamped, in pm/V": {"r²SCAN+rVV10": 0.38, "r²SCAN": 0.35, "PBEsol": 0.45, "LDA": 0.46, "HSE06": 0.32, "methods_agree_on_the_sign": "yes"}, "the wurtzite phase's thickness coupling kt², in %": {"r²SCAN+rVV10": 0.3, "r²SCAN": 0.2, "PBEsol": 0.2, "LDA": 0.3, "HSE06": 0.1, "methods_agree_on_the_sign": "too close to tell"}, "the wurtzite phase's C33, in GPa": {"r²SCAN+rVV10": -49, "r²SCAN": -48, "PBEsol": -48, "LDA": -52, "HSE06": -47, "methods_agree_on_the_sign": "yes"}}, "r²SCAN+rVV10_structure_of_the_wurtzite_phase": {"cell_A": [[9.566, 0.0, 0.0], [0.0, 11.046, 0.0], [0.0, 0.0, 10.341]], "fractional_positions": {"Ga": "0.9995 0.9984 0.0008; 0.1662 0.2499 0.0002; 0.0016 0.1648 0.2508; 0.1674 0.4171 0.2475; 0.9975 0.9991 0.5021; 0.1637 0.2496 0.5029; 0.9991 0.1653 0.7519; 0.1642 0.4166 0.7511; 0.0011 0.5028 0.9971; 0.1705 0.7474 0.9985; 0.9971 0.6720 0.2489; 0.1659 0.9149 0.2463; 0.9982 0.5033 0.5009; 0.1644 0.7486 0.5051; 0.0026 0.6700 0.7502; 0.1645 0.9118 0.7508; 0.3337 0.9979 0.0006; 0.4998 0.2486 0.0007; 0.3323 0.1663 0.2478; 0.5003 0.4164 0.2472; 0.5025 0.2489 0.5007; 0.3312 0.1659 0.7518; 0.3317 0.5054 0.9992; 0.4971 0.7481 0.0024; 0.3376 0.6704 0.2456; 0.5015 0.9123 0.2464; 0.5057 0.7474 0.5042; 0.5018 0.9121 0.7509; 0.6667 0.9983 0.0005; 0.8336 0.2499 0.9998; 0.6653 0.1644 0.2498; 0.6690 0.9990 0.5018; 0.8333 0.2487 0.5016; 0.6696 0.1647 0.7525; 0.8353 0.4169 0.7514; 0.6680 0.5034 0.9994; 0.8334 0.7501 0.0039; 0.8328 0.9125 0.2490; 0.6681 0.5063 0.4978; 0.8301 0.7482 0.4997; 0.6641 0.6724 0.7503; 0.8336 0.9149 0.7503", "Ti": "0.3335 0.9988 0.4981; 0.4993 0.4181 0.7478; 0.3330 0.5008 0.4963; 0.8320 0.4183 0.2474", "Li": "0.3333 0.6729 0.7509; 0.6673 0.6702 0.2490", "N": "0.0003 0.0013 0.1897; 0.1663 0.2507 0.1897; 0.9999 0.1665 0.4396; 0.1655 0.4164 0.4388; 0.9995 0.0014 0.6895; 0.1654 0.2492 0.6901; 0.9997 0.1667 0.9403; 0.1671 0.4161 0.9389; 0.0000 0.4999 0.1880; 0.1666 0.7494 0.1901; 0.9999 0.6665 0.4377; 0.1677 0.9178 0.4384; 0.9997 0.4999 0.6883; 0.1606 0.7531 0.6863; 0.0003 0.6670 0.9383; 0.1667 0.9171 0.9392; 0.3327 0.0013 0.1903; 0.4987 0.2488 0.1895; 0.3330 0.1672 0.4404; 0.5004 0.4158 0.4395; 0.3331 0.0009 0.6843; 0.5011 0.2495 0.6906; 0.3330 0.1663 0.9391; 0.4991 0.4159 0.9350; 0.3338 0.4988 0.1908; 0.4962 0.7531 0.1874; 0.3330 0.6658 0.4393; 0.4986 0.9188 0.4392; 0.3341 0.4871 0.6785; 0.5050 0.7537 0.6870; 0.3338 0.6659 0.9434; 0.5001 0.9180 0.9384; 0.6670 0.0005 0.1894; 0.8341 0.2496 0.1906; 0.6669 0.1665 0.4391; 0.8326 0.4159 0.4371; 0.6675 0.0017 0.6893; 0.8336 0.2508 0.6894; 0.6670 0.1672 0.9405; 0.8343 0.4166 0.9393; 0.6694 0.4863 0.1850; 0.8394 0.7533 0.1863; 0.6672 0.6665 0.4429; 0.8335 0.9168 0.4391; 0.6661 0.4978 0.6900; 0.8342 0.7495 0.6895; 0.6672 0.6671 0.9386; 0.8331 0.9175 0.9381"}}, "run_times": ["one phase's search with PET-MAD, and its r²SCAN+rVV10 relaxations in our DFT code, 2 runs (96 atoms): 170 to 259 s each on 8 vCPUs (Intel Xeon).", "r²SCAN+rVV10 relaxations and responses to fields and strains, for 1 phase, in our DFT code (96 atoms): 2,183 s on 16 vCPUs (AMD EPYC).", "the phases relaxed again in r²SCAN, in our DFT code, with steps from PET-MAD (96 atoms): 49 s on 8 vCPUs (Intel Xeon).", "r²SCAN relaxations and responses to fields and strains, for 1 phase, in our DFT code (96 atoms): 1,207 s on 16 vCPUs (AMD EPYC).", "the phases relaxed again in PBEsol, in our DFT code, with steps from PET-MAD (96 atoms): 56 s on 8 vCPUs (Intel Xeon).", "PBEsol relaxations and responses to fields and strains, for 1 phase, in our DFT code (96 atoms): 1,507 s on 16 vCPUs (AMD EPYC).", "the phases relaxed again in LDA, in our DFT code, with steps from PET-MAD (96 atoms): 46 s on 8 vCPUs (AMD EPYC).", "LDA relaxations and responses to fields and strains, for 1 phase, in our DFT code (96 atoms): 836 s on 16 vCPUs (AMD EPYC).", "HSE06 relaxations and responses to fields and strains, for 1 phase, in our DFT code (96 atoms): 8,496 s on 16 vCPUs (Intel Xeon)."]}